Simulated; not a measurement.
{"formula": "TlAsO3", "space_group": "R-3", "property": "band gap", "method": {"name": "HSE06, without phonons or spin–orbit coupling, but for the values that name the coupling", "program": "dft", "known_error": "In our tests on 150 semiconductors to which it gave 1 to 4 eV, HSE06 missed the measured gap by 0.3 eV on average, and was up to about 1 eV too narrow in ionic ones."}, "notes": ["HSE06's band edges were sought on its k-mesh, at points where the ground state's bands lie at or near their edges, and where its own levels pointed to a narrower gap. So a place that symmetry doesn't fix is usually taken from those bands, and is only rough.", "The change that spin–orbit coupling makes to the gap is from HSE06 made self-consistent with it.", "In our tests on 16 gaps under 4 eV, HSE06 with the coupling was 0.2 eV narrower than measured on average, and it can be 1 eV narrower in an ionic crystal.", "Coordinates of k are in the reciprocal axes of the conventional cell."], "structure": {"cell": {"a": 4.878, "c": 22.651}, "sites": [["Tl", "6c", 0, 0, 0.1181], ["As", "6c", 0, 0, 0.3333], ["O", "18f", 0.0001, 0.3822, 0.0456]], "relaxed_in": "r²SCAN+rVV10", "starting_structure": "a calculated one, made by putting other elements into a structure from the Materials Project or the Crystallography Open Database and relaxing it with the learned potential PET-OMat"}, "values": {"band_gap_eV": 3.05, "gap_type": "indirect", "valence_top_at": "Γ", "conduction_bottom_at": "near k = (0.33, 0.29, 0.33)", "least_direct_gap_eV": 3.48, "least_direct_gap_at": "Γ", "band_gap_with_spin_orbit_eV": 2.93, "least_direct_gap_with_spin_orbit_eV": 3.32}, "ground_state": {"method": "r²SCAN+rVV10", "program": "dft", "energy_above_hull_meV_per_atom": 0, "band_gap_eV": 2.56, "band_gap_with_spin_orbit_eV": 2.44, "magnetic_order": "none"}, "run_times": {"this_property": ["HSE06 single point with band energies, 2 runs (10 atoms): 10 s (32 k-points, bands at 1 k-point) and 15 s (64 k-points, bands at 2 k-points) on 16 vCPUs (AMD EPYC).", "HSE06+SOC single point with band energies (10 atoms, 32 k-points, bands at 1 k-point): 46 s on 16 vCPUs (AMD EPYC).", "Together these used 19 vCPU-minutes."]}}